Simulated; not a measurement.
{"formula": "ScFe2C2", "space_group": "Fddd", "property": "magnetic moments under pressure", "method": {"name": "r²SCAN, from cells of slightly less and more volume with the shape and atoms relaxed, at 0 K", "program": "dft", "known_error": "In our tests of r²SCAN on three strongly magnetic metals, the net moment's fall with pressure was within 12% of the measured one in two of them, but three times too small in YFe₂, and in 29 crystals whose d ln m/d ln V was 1 or more, another meta-GGA found no magnetic order in half, and typically differed by a factor of two in the rest."}, "notes": ["The remaining notes are on the crystal's structure and ground state.", "r²SCAN puts the magnetic metals Cr, Fe and Co too low in energy beside many of their compounds, so one that has been made can seem unstable, most of all where that element is among its competing phases."], "caution": "Some of these results are doubtful; see the notes after them.", "structure": {"origin_choice": 2, "cell": {"a": 6.011, "b": 8.016, "c": 8.549}, "sites": [["Sc", "8a", 0.125, 0.125, 0.125], ["Fe", "16g", 0.125, 0.125, 0.4876], ["C", "16f", 0.125, 0.428, 0.125]], "relaxed_in": "r²SCAN", "starting_structure": "a calculated one from the Alexandria database"}, "values": {"log_moment_slope_with_log_volume": 11.6, "hydrostatic_bulk_modulus_GPa": 244}, "ground_state": {"method": "r²SCAN", "program": "dft", "energy_above_hull_meV_per_atom": 124, "magnetic_order": "ferromagnetic", "kind_of_order_is_decided_in_this_method": false}, "notes_on_the_results": {"notes": ["With 2% less and more volume (steps of 0.02 in ln V), and the shape and atoms relaxed, in the same magnetic order, the pressure changes by +5.09 and −4.67 GPa, which is a bulk modulus of 244 GPa. Each 1% of volume changes a by 0.34%, b by 0.29% and c by 0.37%.", "The integral of the spin density's size, which is 0.12 μB per atom, changes by −24.71% when squeezed and by +21.59% when stretched, so d ln m/d ln V is 11.58. The net moment changes by −0.117 and +0.100 μB per formula unit.", "Its elastic constants didn't settle whether the structure is mechanically stable, and these results are for it with its symmetry kept.", "The remaining notes are on the crystal's structure and ground state.", "The magnetic order is undecided, since the lowest states are too close to rank with confidence. DFT often gives a metal weak moments that the real one lacks, so this one's may not be real."]}, "run_times": {"this_property": ["r²SCAN relaxation in a fixed cell, 8 runs (10 atoms, 768 k-points, spin-polarised): from 21 s (3 steps) to 42 s (4 steps) on 16 vCPUs (Intel Xeon), summing to 4.5 min."]}}